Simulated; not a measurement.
{"formula": "GaAs", "space_group": "P6_3mc", "property": "point defect", "of": {"defect": "Sn on Ga's site"}, "method": {"name": "HSE06 supercell at one k-point, with the atoms held where r²SCAN left them after a search in PBEsol, and corrected for its size", "program": "VASP 6.6.1, with our DFT code for the band gap and the permittivities, and pydefect 0.10.1 for the correction", "known_error": "Twenty donors' levels were 0.13 eV from measured ones on average, but the eight deeper than 0.1 eV were 0.3 off and the worst 1.2."}, "notes": ["Charges from +1 to −3 were calculated, in a supercell of 48 atoms whose images lie 10.4 Å apart. There, at one mean-value k-point, away from Γ, VASP relaxed 20 defect structures with PBEsol, and then, with r²SCAN, the best at each charge that the defect held. A relaxation stops, often at its first step in the second functional, once it is predicted to gain under 4 meV more in the first or 8 meV in the second, and that gain is counted. One that runs out of steps may have up to 50 meV left. The size correction (after Kumagai and Oba) uses a static permittivity of 12.7 to 13.4 by axis.", "Only the nearest neighbours are listed, so longer bonds may be left out.", "A shallow level's depth isn't the hybrid's own, since the model takes its mass and permittivity from the study in r²SCAN."], "structure": {"cell": {"a": 3.994, "c": 6.587}, "sites": [["Ga", "2b", "1/3", "2/3", 0], ["As", "2b", "1/3", "2/3", 0.3739]], "relaxed_in": "r²SCAN", "starting_structure": "a calculated one from the Open Quantum Materials Database"}, "values": {"host_band_gap_eV": 1.34, "stable_charges": [1, 0], "transition_levels": [{"charges": "+1/0", "above_valence_band_eV": 1.34, "below_conduction_band_eV": 0.0, "kind": "shallow donor"}]}, "measured": ["Measured on GaAs (F-43m): defect level below the conduction band 0.006 eV (for Sn, shallow donor).", "Measured on GaAs (F-43m): defect level below the conduction band 5.8 meV (for Sn, shallow donor, approximate value).", "Measured on GaAs (F-43m): defect level below the conduction band 0.006 eV (for Sn, simple donor)."], "ground_state": {"method": "r²SCAN", "program": "our DFT code", "energy_above_hull_meV_per_atom": 11, "magnetic_order": "none"}, "notes_on_the_results": {"notes": ["VASP then ran HSE06 on three of the defect's structures and on the perfect cell, with the atoms held. Those are the states that were stable in r²SCAN or might become so, and the hybrid hasn't tested any other charge. The valence-band top is the perfect cell's highest level, moved by r²SCAN's step from its k-point to the true top, and the gap of 1.3 eV is HSE06's by our DFT code.", "As the Fermi level rises through the gap, the defect's charge goes from +1 to 0. (+1/0) is shallow: no deeper state of its electron was found, and a hydrogen-like model with a calculated band mass of 0.091 free-electron masses binds it by under 0.01 eV. No negative state was found to be stable in the gap (though the crossing (+1/−1) lies only 0.26 eV inside the conduction band).", "Counting from the valence-band top, the study from r²SCAN's energies, in the same gap, has (+1/0) shallow, under 0.01 eV from the conduction-band bottom by a hydrogen-like model.", "At a charge of +1, it has 4 As at 2.59 Å, where Ga had 4 As at 2.45 Å.", "The remaining notes are on the crystal's structure and ground state.", "The crystal lies 11 meV per atom above another structure of this formula, a measured one (COD 9008845) in space group F-43m.", "At its size, the gap in r²SCAN is typically 20 to 40% too narrow, by our tests, and can be under half the real one."]}, "run_times": {"this_property": ["Our DFT code, r²SCAN single point (4 atoms, 144 k-points): 5 s on 4 vCPUs (AMD EPYC).", "Our DFT code, HSE06 single point with band energies (4 atoms, 196 k-points, bands at 1 k-point): 20 s on 16 vCPUs (AMD EPYC).", "Our DFT code, r²SCAN single point with band energies (4 atoms, 320 k-points, bands at 4 k-points): 7 s on 4 vCPUs (AMD EPYC).", "Our DFT code, r²SCAN DFPT Γ-point phonons, permittivity and Born charges with their ground state (4 atoms, 320 k-points, 1,152-point k-mesh for the density and further k-points of its own for the field's response): 88 s on 4 vCPUs (AMD EPYC).", "pydefect, finite-size charge corrections, 23 runs: 2 to 4 s each on 4 vCPUs, summing to 59 s.", "Its runs, timed or not, include those on the perfect crystal, and the semilocal search for the defect's structures."]}}